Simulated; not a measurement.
{"formula": "Ga2RuBr8", "space_group": "C2/m", "property": "spin–orbit splittings at the band edges", "method": {"name": "r²SCAN with spin–orbit coupling", "program": "dft", "known_error": "In our tests on 11 semiconductors with no atom heavier than tellurium, r²SCAN's split-off energies were typically 5% under the measured ones (in Carrier and Wei, arXiv:cond-mat/0403409), while its gaps are usually too narrow, and its spin splittings have had only one test against measurement (Sakano et al., arXiv:1205.3005)."}, "notes": ["The bands, and so the gap, were made self-consistent with spin–orbit coupling, with no atom moved.", "The crystal has an inversion, which with time reversal keeps every level twofold, so no band's spins are split.", "Coordinates of k are in the reciprocal axes of the conventional cell.", "The remaining notes are on the crystal's structure and ground state.", "The gap of a halide in r²SCAN+rVV10 is typically 25 to 35% too narrow, by our tests."], "caution": "The crystal's structure or ground state is in some doubt; see the notes after the results.", "values": {"r²SCAN_gap_without_the_coupling_eV": 1.67, "r²SCAN_gap_with_the_coupling_eV": 1.66, "valence_top_at": "zone-boundary point k = (1, 0, 0)", "conduction_bottom_at": "Γ", "valence_spin_splitting_meV": 0, "valence_spin_splitting_coefficient_α_eV_Å": 0, "conduction_spin_splitting_meV": 0, "conduction_spin_splitting_coefficient_α_eV_Å": 0}, "structure": {"cell": {"a": 13.207, "b": 7.753, "c": 6.257, "beta": 93.37}, "sites": [["Ga", "4i", 0.1692, 0, 0.6017], ["Ru", "2a", 0, 0, 0], ["Br", "4i", 0.1664, 0, 0.2223], ["Br", "4i", 0.3386, 0, 0.7061], ["Br", "8j", 0.0766, 0.2246, 0.7635]], "relaxed_in": "r²SCAN+rVV10", "starting_structure": "a calculated one from the Alexandria database"}, "ground_state": {"method": "r²SCAN+rVV10", "program": "dft", "energy_above_hull_meV_per_atom": 26, "magnetic_order": "none"}, "notes_on_the_results": {"notes": ["Without the coupling, neither edge is a threefold level that lies clear of the other bands, so no split-off energy is given.", "The remaining notes are on the crystal's structure and ground state.", "The crystal's relaxation moved far from the starting structure."]}, "run_times": {"this_property": ["r²SCAN single point, 2 runs (11 atoms): 11 s (30 k-points) and 23 s (120 k-points) on 4 vCPUs (Intel Xeon).", "r²SCAN single point with band energies (11 atoms, 30 k-points, bands at 78 k-points): 4 s on 16 vCPUs (AMD EPYC).", "r²SCAN single point with band energies (11 atoms, 30 k-points, bands at 10 k-points): 11 s on 4 vCPUs (Intel Xeon).", "r²SCAN+SOC single point with band energies (11 atoms, 30 k-points, with a search for the band edges over many further k-points): 6 s on 16 vCPUs (AMD EPYC).", "Together these used 5.7 vCPU-minutes."]}}